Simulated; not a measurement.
{"formula": "Na3CrN3", "space_group": "Cmc2_1", "property": "electric field gradients and quadrupole couplings", "method": {"name": "r²SCAN", "program": "dft", "known_error": "In our tests on 74 crystals, 83 quadrupole couplings of various elements lay typically 10% from the measured ones, and within 25% four times in five, though small ones can be far off."}, "notes": ["The gradients are for atoms at rest. Vzz is the tensor's principal value of largest size. A coupling is the size of eQVzz/h, for the isotope's tabulated quadrupole moment Q (Stone, IAEA, INDC(NDS)-0833, 2021). A site's number counts its element's sites in the structure's order."], "values": {"sites": {"Na1": {"Vzz_1e21_V_per_m2": -1.42, "asymmetry": 0.12, "Vzz_axis": "at 29° to its shortest bond (to N)", "isotope": "23Na", "quadrupole_coupling_size_MHz": 3.58, "highest_NQR_line_MHz": 1.79}, "Na2": {"Vzz_1e21_V_per_m2": -1.15, "asymmetry": 0.33, "Vzz_axis": "towards a neighbouring N", "isotope": "23Na", "quadrupole_coupling_size_MHz": 2.89, "highest_NQR_line_MHz": 1.47}, "Cr": {"Vzz_1e21_V_per_m2": -4.4, "asymmetry": 0.2, "isotope": "53Cr", "quadrupole_coupling_size_MHz": 16.0, "highest_NQR_line_MHz": 8.04}, "N1": {"Vzz_1e21_V_per_m2": -3.48, "asymmetry": 0.8, "isotope": "14N", "quadrupole_coupling_size_MHz": 1.72, "highest_NQR_line_MHz": 1.63}, "N2": {"Vzz_1e21_V_per_m2": 2.87, "asymmetry": 0.74, "isotope": "14N", "quadrupole_coupling_size_MHz": 1.42, "highest_NQR_line_MHz": 1.33}}}, "structure": {"cell": {"a": 10.545, "b": 6.221, "c": 5.848}, "sites": [["Na", "4a", 0, 0.1404, 0], ["Na", "8b", 0.2288, 0.4842, 0.206], ["Cr", "4a", 0, 0.3371, 0.4701], ["N", "4a", 0, 0.4637, 0.7561], ["N", "8b", 0.1318, 0.1881, 0.4428]], "relaxed_in": "r²SCAN", "starting_structure": "a guess, made by putting other elements into another crystal's structure, and relaxing or resizing it with learned potentials"}, "ground_state": {"method": "r²SCAN", "program": "dft", "energy_above_hull_meV_per_atom": 0, "magnetic_order": "none"}, "notes_on_the_results": {"notes": ["The remaining notes are on the crystal's structure and ground state.", "At its size, the gap in r²SCAN is typically 20 to 40% too narrow, by our tests, and can be under half the real one."]}, "run_times": {"this_property": ["r²SCAN single point with electric field gradients (14 atoms, 192 k-points): 19 s on 4 vCPUs (AMD EPYC)."]}}